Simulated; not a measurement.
{"series": "Zn on Al's site in different crystals", "what_changes": "the host, in order of its band gap", "about": "These values are gathered from the members' own records, and the series may have further members that aren't given here. A pair of members is compared in the methods that have both. The methods disagree on it if two put it in opposite orders, each by more than any stated margin, and it's otherwise too close to tell if one is within that margin. Signs are counted likewise. A percentage is null where the mean size is within the margin. Agreement between methods doesn't show that they're right.", "quantities": [{"quantity": "the donor level, at which it stops being positive, in eV below the conduction-band bottom", "methods_and_checks": ["Each member is one guest atom in a supercell at one k-point, corrected for the cell's size, and usually by a larger cell in r²SCAN, which in narrow gaps has four. With VASP its structures were searched for in PBEsol and relaxed in r²SCAN, with rVV10 where that is named. The hybrids HSE06 and DD-RSH-CAM, in our DFT code, start mainly from those and from each other's, and r²SCAN's levels are set against HSE06's band edges, so the three aren't independent. Spin–orbit coupling is left out. Where an element has several sites, members may be on different ones. A value that isn't settled is left out, and the members' own records have further doubts. On 104 measured levels r²SCAN was 14% of the gap off on average, which passed our mark. It missed on 3d metals on a site and in Ge. On 105 measured levels HSE06 was 13% of the gap off on average, which passed our mark. It missed on 3d metals on a site, on interstitials and in Ge. On 98 measured levels DD-RSH-CAM was 16% of the gap off on average, which passed our mark. It missed on 3d metals on a site, on interstitials, in Ge, on single acceptors, on interstitial hydrogen and on 3d metals. The tests of the method as it's run here weren't blind: the calculation, and our rules for which values count, were refined after results on those cases had been seen, though nothing was fitted to them. In earlier blind tests against measurement, all three passed our mark on hydrogen and missed it on single donors, and r²SCAN passed it on 3d metals and missed it on single acceptors. A level in the gap is never negative, so the tally of signs says nothing here."], "members": [{"member": "In3AlAs4 (P-43m)", "note": "None was found in each method."}, {"member": "GaAlSb2 (P-4m2)", "note": "None was found in each method."}, {"member": "Al2SbAs (P-4m2)", "note": "None was found in r²SCAN+rVV10. None is counted, though there may be one, in HSE06 and DD-RSH-CAM."}, {"member": "Ga7AlAs8 (F-43m)", "note": "None was found in each method."}, {"member": "Al4Sb3As (P-43m)", "note": "None was found in each method."}, {"member": "Ga3AlAs4 (P-43m)", "note": "None was found in each method."}, {"member": "Al8SbAs7 (F-43m)", "note": "None is counted, though there may be one, in each method."}, {"member": "AlSb (F-43m)", "note": "None was found in each method."}, {"member": "GaAlAs2 (P-4m2)", "note": "None was found in each method."}, {"member": "AlAs (F-43m)", "note": "None is counted, though there may be one, in r²SCAN and HSE06. It isn't settled in DD-RSH-CAM."}, {"member": "InAl3As4 (P-43m)", "note": "None was found in each method."}, {"member": "Ga3AlP4 (P-43m)", "note": "None was found in each method."}, {"member": "InAlP2 (P-4m2)", "note": "None was found in each method."}, {"member": "AlP (F-43m)", "note": "None is counted, though there may be one, in r²SCAN and HSE06. It isn't settled in DD-RSH-CAM."}, {"member": "GaAl3P4 (P-43m)", "note": "None is counted, though there may be one, in each method. It has no larger supercell."}, {"member": "InAl3P4 (P-43m)", "note": "It isn't settled in HSE06 and DD-RSH-CAM.", "r²SCAN": 2.22}, {"member": "InAl7N8 (Cm)", "note": "None is counted, though there may be one, in r²SCAN and HSE06.", "DD-RSH-CAM": 4.76}, {"member": "Al7BN8 (Cm)", "note": "It is (+2/−1) in each method.", "r²SCAN": 3.9, "HSE06": 3.87, "DD-RSH-CAM": 4.09}, {"member": "LaAlO3 (R-3c)", "note": "None is counted, though there may be one, in r²SCAN. It has no larger supercell. It was also given starting structures that our other runs suggested, which other members may have lacked.", "HSE06": 5.12, "DD-RSH-CAM": 5.38}, {"member": "GaAl7N8 (Cm)", "note": "None is counted, though there may be one, in r²SCAN and HSE06.", "DD-RSH-CAM": 5.48}, {"member": "ScAl7N8 (Cm)", "note": "None is counted, though there may be one, in each method. In DD-RSH-CAM a state came from a start with a further trapped hole, which r²SCAN wasn't given."}, {"member": "AlN (P6_3mc)", "note": "None is counted, though there may be one, in r²SCAN.", "HSE06": 5.44, "DD-RSH-CAM": 5.75}, {"member": "Y3Al5O12 (Ia-3d)", "note": "It is (+2/−1) in HSE06. It is (+2/0) in DD-RSH-CAM. It isn't settled in r²SCAN.", "HSE06": 5.45, "DD-RSH-CAM": 6.06}, {"member": "MgAl2O4 (Fd-3m)", "note": "It is (+1/−1) in DD-RSH-CAM. None is counted, though there may be one, in r²SCAN.", "HSE06": 6.44, "DD-RSH-CAM": 6.92}, {"member": "Al2O3 (R-3c)", "note": "None is counted, though there may be one, in r²SCAN.", "HSE06": 7.51, "DD-RSH-CAM": 8.04}, {"member": "AlF3 (R-3c)", "note": "None is counted, though there may be one, in r²SCAN.", "HSE06": 10.1, "DD-RSH-CAM": 11.98}], "agreement": {"margin": 0.05, "all methods": {"on_each_member's_sign": {"agree": 7, "disagree": 0}, "on_each_pair's_order": {"agree": 20, "disagree": 0, "too_close_to_tell": 1}}, "HSE06 against DD-RSH-CAM": {"on_each_member's_sign": {"agree": 7, "disagree": 0}, "on_each_pair's_order": {"agree": 20, "disagree": 0, "too_close_to_tell": 1}, "mean_difference": -0.613, "mean_absolute_difference_as_percent_of_the_mean_size": 8.9, "mean_absolute_difference_in_changes_between_members_as_percent_of_their_mean_size": 19.6}}}, {"quantity": "the acceptor level, at which it turns negative, in eV above the valence-band top", "methods_and_checks": ["Each member is one guest atom in a supercell at one k-point, corrected for the cell's size, and usually by a larger cell in r²SCAN, which in narrow gaps has four. With VASP its structures were searched for in PBEsol and relaxed in r²SCAN, with rVV10 where that is named. The hybrids HSE06 and DD-RSH-CAM, in our DFT code, start mainly from those and from each other's, and r²SCAN's levels are set against HSE06's band edges, so the three aren't independent. Spin–orbit coupling is left out. Where an element has several sites, members may be on different ones. A value that isn't settled is left out, and the members' own records have further doubts. On 104 measured levels r²SCAN was 14% of the gap off on average, which passed our mark. It missed on 3d metals on a site and in Ge. On 105 measured levels HSE06 was 13% of the gap off on average, which passed our mark. It missed on 3d metals on a site, on interstitials and in Ge. On 98 measured levels DD-RSH-CAM was 16% of the gap off on average, which passed our mark. It missed on 3d metals on a site, on interstitials, in Ge, on single acceptors, on interstitial hydrogen and on 3d metals. The tests of the method as it's run here weren't blind: the calculation, and our rules for which values count, were refined after results on those cases had been seen, though nothing was fitted to them. In earlier blind tests against measurement, all three passed our mark on hydrogen and missed it on single donors, and r²SCAN passed it on 3d metals and missed it on single acceptors. A level in the gap is never negative, so the tally of signs says nothing here."], "members": [{"member": "In3AlAs4 (P-43m)", "note": "A hydrogen-like model gives it in each method.", "r²SCAN+rVV10": 0.04, "HSE06": 0.04, "DD-RSH-CAM": 0.04}, {"member": "GaAlSb2 (P-4m2)", "note": "A hydrogen-like model gives it in each method.", "r²SCAN+rVV10": 0.02, "HSE06": 0.02, "DD-RSH-CAM": 0.02}, {"member": "Al2SbAs (P-4m2)", "note": "It is probably shallower than is given in r²SCAN+rVV10. A spread carrier makes it less sure in HSE06 and DD-RSH-CAM.", "r²SCAN+rVV10": 0.17, "HSE06": 0.29, "DD-RSH-CAM": 0.36}, {"member": "Ga7AlAs8 (F-43m)", "note": "A hydrogen-like model gives it in each method.", "r²SCAN": 0.04, "HSE06": 0.04, "DD-RSH-CAM": 0.04}, {"member": "Al4Sb3As (P-43m)", "note": "It is probably shallower than is given in r²SCAN+rVV10. A spread carrier makes it less sure in HSE06 and DD-RSH-CAM.", "r²SCAN+rVV10": 0.13, "HSE06": 0.25, "DD-RSH-CAM": 0.31}, {"member": "Ga3AlAs4 (P-43m)", "note": "A hydrogen-like model gives it in each method.", "r²SCAN": 0.04, "HSE06": 0.04, "DD-RSH-CAM": 0.04}, {"member": "Al8SbAs7 (F-43m)", "note": "It rests on a trapped carrier's orbital in r²SCAN. A spread carrier makes it less sure in HSE06 and DD-RSH-CAM.", "r²SCAN": 0.44, "HSE06": 0.41, "DD-RSH-CAM": 0.5}, {"member": "AlSb (F-43m)", "note": "A hydrogen-like model gives it in r²SCAN+rVV10. A spread carrier makes it less sure in HSE06 and DD-RSH-CAM.", "r²SCAN+rVV10": 0.06, "HSE06": 0.19, "DD-RSH-CAM": 0.27}, {"member": "GaAlAs2 (P-4m2)", "note": "A hydrogen-like model gives it in r²SCAN. A spread carrier makes it less sure in HSE06 and DD-RSH-CAM.", "r²SCAN": 0.04, "HSE06": 0.23, "DD-RSH-CAM": 0.31}, {"member": "AlAs (F-43m)", "note": "It rests on a trapped carrier's orbital in r²SCAN. A spread carrier makes it less sure in HSE06. It isn't settled in DD-RSH-CAM.", "r²SCAN": 0.36, "HSE06": 0.32}, {"member": "InAl3As4 (P-43m)", "note": "It is probably shallower than is given in r²SCAN. A spread carrier makes it less sure in HSE06 and DD-RSH-CAM.", "r²SCAN": 0.16, "HSE06": 0.28, "DD-RSH-CAM": 0.36}, {"member": "Ga3AlP4 (P-43m)", "note": "A hydrogen-like model gives it in each method.", "r²SCAN": 0.08, "HSE06": 0.08, "DD-RSH-CAM": 0.08}, {"member": "InAlP2 (P-4m2)", "note": "It is probably shallower than is given in r²SCAN. A spread carrier makes it less sure in HSE06 and DD-RSH-CAM.", "r²SCAN": 0.1, "HSE06": 0.19, "DD-RSH-CAM": 0.29}, {"member": "AlP (F-43m)", "note": "It rests on a trapped carrier's orbital in r²SCAN. A spread carrier makes it less sure in HSE06. It isn't settled in DD-RSH-CAM.", "r²SCAN": 0.5, "HSE06": 0.42}, {"member": "GaAl3P4 (P-43m)", "note": "A hydrogen-like model gives it in HSE06. It isn't settled in r²SCAN. It has no larger supercell.", "HSE06": 0.12, "DD-RSH-CAM": 0.15}, {"member": "InAl3P4 (P-43m)", "note": "It is probably shallower than is given in r²SCAN. A spread carrier makes it less sure in HSE06. It isn't settled in DD-RSH-CAM.", "r²SCAN": 0.2, "HSE06": 0.3}, {"member": "YAl3N4 (Cm)", "r²SCAN": 0.97, "HSE06": 0.68, "DD-RSH-CAM": 1.17}, {"member": "InAl7N8 (Cm)", "note": "It rests on a trapped carrier's orbital in r²SCAN.", "r²SCAN": 1.21, "HSE06": 0.89, "DD-RSH-CAM": 1.4}, {"member": "Al7BN8 (Cm)", "note": "It is (+2/−1) in each method.", "r²SCAN": 1.19, "HSE06": 1.17, "DD-RSH-CAM": 1.81}, {"member": "LaAlO3 (R-3c)", "note": "It rests on a trapped carrier's orbital in r²SCAN. It has no larger supercell. It was also given starting structures that our other runs suggested, which other members may have lacked.", "r²SCAN": 1.24, "HSE06": 0.5, "DD-RSH-CAM": 1.18}, {"member": "GaAl7N8 (Cm)", "note": "It rests on a trapped carrier's orbital in r²SCAN.", "r²SCAN": 1.2, "HSE06": 0.81, "DD-RSH-CAM": 1.4}, {"member": "ScAl7N8 (Cm)", "note": "It rests on a trapped carrier's orbital in r²SCAN. In DD-RSH-CAM a state came from a start with a further trapped hole, which r²SCAN wasn't given.", "r²SCAN": 1.32, "HSE06": 1.01, "DD-RSH-CAM": 1.48}, {"member": "AlN (P6_3mc)", "note": "It rests on a trapped carrier's orbital in r²SCAN.", "r²SCAN": 1.29, "HSE06": 0.9, "DD-RSH-CAM": 1.51}, {"member": "Y3Al5O12 (Ia-3d)", "note": "It is (+2/−1) in HSE06. It rests on a trapped carrier's orbital in r²SCAN.", "r²SCAN": 1.48, "HSE06": 0.83, "DD-RSH-CAM": 2.15}, {"member": "MgAl2O4 (Fd-3m)", "note": "It is (+1/−1) in DD-RSH-CAM. It rests on a trapped carrier's orbital in r²SCAN.", "r²SCAN": 2.46, "HSE06": 1.4, "DD-RSH-CAM": 2.31}, {"member": "Al2O3 (R-3c)", "note": "It rests on a trapped carrier's orbital in r²SCAN.", "r²SCAN": 2.03, "HSE06": 1.02, "DD-RSH-CAM": 2.29}, {"member": "AlF3 (R-3c)", "note": "It rests on a trapped carrier's orbital in r²SCAN.", "r²SCAN": 4.13, "HSE06": 1.8, "DD-RSH-CAM": 4.39}], "agreement": {"margin": 0.05, "all methods": {"on_each_member's_sign": {"agree": 22, "disagree": 0, "too_close_to_tell": 5}, "on_each_pair's_order": {"agree": 282, "disagree": 8, "too_close_to_tell": 43}}, "DD-RSH-CAM against HSE06": {"on_each_member's_sign": {"agree": 20, "disagree": 0, "too_close_to_tell": 4}, "on_each_pair's_order": {"agree": 243, "disagree": 5, "too_close_to_tell": 28}, "mean_difference": 0.445, "mean_absolute_difference_as_percent_of_the_mean_size": 80.9, "mean_absolute_difference_in_changes_between_members_as_percent_of_their_mean_size": 106.5}, "r²SCAN against HSE06": {"on_each_member's_sign": {"agree": 18, "disagree": 0, "too_close_to_tell": 3}, "on_each_pair's_order": {"agree": 178, "disagree": 8, "too_close_to_tell": 24}, "mean_difference": 0.341, "mean_absolute_difference_as_percent_of_the_mean_size": 61.3, "mean_absolute_difference_in_changes_between_members_as_percent_of_their_mean_size": 104.4}, "r²SCAN+rVV10 against HSE06": {"on_each_member's_sign": {"agree": 3, "disagree": 0, "too_close_to_tell": 2}, "on_each_pair's_order": {"agree": 6, "disagree": 0, "too_close_to_tell": 4}, "mean_difference": -0.074, "mean_absolute_difference_as_percent_of_the_mean_size": 46.8, "mean_absolute_difference_in_changes_between_members_as_percent_of_their_mean_size": 50.7}}}, {"quantity": "formation energy from the elements at 0 K, with the Fermi level in mid-gap, in eV", "methods_and_checks": ["The guest comes from its element at 0 K, and any atom that it replaces returns to its own, so no compound limits their chemical potentials. The Fermi level is in the middle of HSE06's gap, and each method has its own lowest charge there. The elements have r²SCAN's structures and magnetic orders in each method, but for weak moments and moves worth under 0.05 eV, and any change that r²SCAN found in a larger supercell is added in each. Unless it's noted otherwise, the r²SCAN and rev-vdW-DF2 values are VASP's, shifted by our DFT code's difference from it on single points in r²SCAN. The HSE06 value comes from the same code and supercells as its levels, with no dispersion forces. The rev-vdW-DF2 value comes from single points in VASP on r²SCAN's structures and spins, at each charge within 0.5 eV of the lowest in r²SCAN. HSE06's and rev-vdW-DF2's formation energies haven't been checked against measurements."], "members": [{"member": "In3AlAs4 (P-43m)", "r²SCAN+rVV10": 0.98, "HSE06": 0.97, "rev-vdW-DF2": 0.93}, {"member": "GaAlSb2 (P-4m2)", "r²SCAN+rVV10": 0.36, "HSE06": 0.31, "rev-vdW-DF2": 0.31}, {"member": "Al2SbAs (P-4m2)", "r²SCAN+rVV10": 0.7, "HSE06": 0.63, "rev-vdW-DF2": 0.67}, {"member": "Ga7AlAs8 (F-43m)", "r²SCAN": 0.65, "HSE06": 0.7, "rev-vdW-DF2": 0.62}, {"member": "Al4Sb3As (P-43m)", "r²SCAN+rVV10": 0.56, "HSE06": 0.48, "rev-vdW-DF2": 0.51}, {"member": "Ga3AlAs4 (P-43m)", "r²SCAN": 0.64, "HSE06": 0.69, "rev-vdW-DF2": 0.62}, {"member": "Al8SbAs7 (F-43m)", "r²SCAN": 0.89, "HSE06": 0.86, "rev-vdW-DF2": 0.86}, {"member": "AlSb (F-43m)", "r²SCAN+rVV10": 0.3, "HSE06": 0.21, "rev-vdW-DF2": 0.26}, {"member": "GaAlAs2 (P-4m2)", "r²SCAN": 0.7, "HSE06": 0.72, "rev-vdW-DF2": 0.68}, {"member": "AlAs (F-43m)", "r²SCAN": 0.89, "HSE06": 0.87, "rev-vdW-DF2": 0.86}, {"member": "InAl3As4 (P-43m)", "r²SCAN": 0.69, "HSE06": 0.66, "rev-vdW-DF2": 0.65}, {"member": "Ga3AlP4 (P-43m)", "r²SCAN": 0.83, "HSE06": 0.89, "rev-vdW-DF2": 0.8}, {"member": "InAlP2 (P-4m2)", "r²SCAN": 0.87, "HSE06": 0.86, "rev-vdW-DF2": 0.82}, {"member": "AlP (F-43m)", "r²SCAN": 1.29, "HSE06": 1.28, "rev-vdW-DF2": 1.26}, {"member": "GaAl3P4 (P-43m)", "note": "It has no larger supercell.", "r²SCAN": 1.13, "HSE06": 1.14, "rev-vdW-DF2": 1.1}, {"member": "InAl3P4 (P-43m)", "r²SCAN": 1.05, "rev-vdW-DF2": 1.01}, {"member": "YAl3N4 (Cm)", "r²SCAN": 2.85, "HSE06": 2.76, "rev-vdW-DF2": 2.79}, {"member": "InAl7N8 (Cm)", "r²SCAN": 3.5, "HSE06": 3.4, "rev-vdW-DF2": 3.43}, {"member": "Al7BN8 (Cm)", "r²SCAN": 3.18, "HSE06": 3.11, "rev-vdW-DF2": 3.1}, {"member": "LaAlO3 (R-3c)", "note": "It has no larger supercell. It was also given starting structures that our other runs suggested, which other members may have lacked.", "r²SCAN": 5.09, "HSE06": 4.94, "rev-vdW-DF2": 5.07}, {"member": "GaAl7N8 (Cm)", "r²SCAN": 3.34, "HSE06": 3.25, "rev-vdW-DF2": 3.28}, {"member": "ScAl7N8 (Cm)", "note": "In DD-RSH-CAM a state came from a start with a further trapped hole, which r²SCAN wasn't given.", "r²SCAN": 3.16, "HSE06": 3.1, "rev-vdW-DF2": 3.08}, {"member": "AlN (P6_3mc)", "r²SCAN": 3.28, "HSE06": 3.2, "rev-vdW-DF2": 3.21}, {"member": "Y3Al5O12 (Ia-3d)", "r²SCAN": 4.68, "HSE06": 4.55, "rev-vdW-DF2": 4.57}, {"member": "MgAl2O4 (Fd-3m)", "r²SCAN": 4.74, "HSE06": 4.64, "rev-vdW-DF2": 4.78}, {"member": "Al2O3 (R-3c)", "r²SCAN": 4.1, "HSE06": 3.96, "rev-vdW-DF2": 4.18}, {"member": "AlF3 (R-3c)", "r²SCAN": 5.91, "HSE06": 5.75, "rev-vdW-DF2": 5.78}], "agreement": {"margin": 0.1, "all methods": {"on_each_member's_sign": {"agree": 27, "disagree": 0}, "on_each_pair's_order": {"agree": 320, "disagree": 0, "too_close_to_tell": 26}}, "HSE06 against rev-vdW-DF2": {"on_each_member's_sign": {"agree": 26, "disagree": 0}, "on_each_pair's_order": {"agree": 300, "disagree": 0, "too_close_to_tell": 25}, "mean_difference": -0.0112, "mean_absolute_difference_as_percent_of_the_mean_size": 2.3, "mean_absolute_difference_in_changes_between_members_as_percent_of_their_mean_size": 3.8}, "r²SCAN against rev-vdW-DF2": {"on_each_member's_sign": {"agree": 22, "disagree": 0}, "on_each_pair's_order": {"agree": 214, "disagree": 0, "too_close_to_tell": 17}, "mean_difference": 0.0414, "mean_absolute_difference_as_percent_of_the_mean_size": 2.2, "mean_absolute_difference_in_changes_between_members_as_percent_of_their_mean_size": 2.4}, "r²SCAN+rVV10 against rev-vdW-DF2": {"on_each_member's_sign": {"agree": 5, "disagree": 0}, "on_each_pair's_order": {"agree": 9, "disagree": 0, "too_close_to_tell": 1}, "mean_difference": 0.044, "mean_absolute_difference_as_percent_of_the_mean_size": 8.2, "mean_absolute_difference_in_changes_between_members_as_percent_of_their_mean_size": 2.9}}}]}